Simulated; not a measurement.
{"formula": "TaNb6V", "space_group": "Cmmm", "property": "orbital make-up of the electronic states", "method": {"name": "r²SCAN, with Löwdin's projections of the states", "program": "our DFT code", "known_error": "In our tests on 61 crystals, our DFT code and VASP agreed within 0.05 eV on a centre and 1 point on a share nine times in ten, but another choice of orbitals often changes a share by 10 to 60% of itself, and typically moves a centre by 0.1 eV, or by 0.3 for an early metal's d and 0.7 for a metal's p."}, "notes": ["Our DFT code projects the states on free atoms' orbitals, made orthogonal by Löwdin's method, and our own script averages over energy, so counts and shares are approximate.", "A shell's centre is the mean energy of the middle 80% of its filled states, over all its element's atoms, and its marks are the means around their 10% and 90% points. Its count includes its share of the bonds, so a formally empty shell has one too.", "Energies are from the Fermi level, and states are counted down to −17 eV. A shell may have gaps between its marks, so its centre is a mean and needn't be a level. Weight in a distant band can pull a mark far out, and the centre too.", "Densities of states are of both spins, and are converged to about 5%, except beside narrow peaks and in dips. Those at the Fermi level are averaged over about 0.1 eV, so beside a steep edge they take in its tail.", "The rest of the states lies in shells that aren't named, such as most elements' outer s, or in no orbital, as between the atoms. Most metals' empty p shells aren't projected on, so their neighbours' counts and shares take in part of that weight.", "These states are calculated without spin–orbit coupling, which would split Ta 5d.", "The remaining notes are on the crystal's structure and ground state.", "A non-collinear magnetic order, of which none was calculated, may be lower.", "r²SCAN can give a metal moments that are too large, or that the real one lacks, and can choose the wrong order."], "caution": "The crystal's structure or ground state is in some doubt; see the notes after the results.", "structure": {"cell": {"a": 6.552, "b": 9.314, "c": 4.622}, "sites": [["Ta", "2a", 0, 0, 0], ["Nb", "4e", 0.25, 0.25, 0], ["Nb", "4h", 0.2545, 0, 0.5], ["Nb", "4j", 0, 0.2501, 0.5], ["V", "2b", 0.5, 0, 0]], "relaxed_in": "r²SCAN", "starting_structure": "a calculated one from the Alexandria database"}, "values": {"filled_shells": {"Ta 5d": {"electrons_per_atom": 4.0, "centre_eV": -1.67, "lower_mark_eV": -3.3, "upper_mark_eV": -0.3}, "Nb 4d": {"electrons_per_atom": 4.3, "centre_eV": -1.71, "lower_mark_eV": -3.4, "upper_mark_eV": -0.3}, "V 3d": {"electrons_per_atom": 3.7, "centre_eV": -1.43, "lower_mark_eV": -2.9, "upper_mark_eV": -0.3}}, "states_at_the_fermi_level_per_eV_per_atom": 1.22, "mean_states_per_eV_per_atom_in_ranges_from_the_fermi_level": {"−1.5 to 0 eV": 1.47, "−0.3 to 0 eV": 1.46, "0 to 0.3 eV": 1.05, "0 to 1.5 eV": 0.68}, "shares_at_the_fermi_level_percent": {"Nb 4d": 62, "Ta 5d": 12, "V 3d": 11, "the rest": 15}, "states_at_the_fermi_level_per_eV_per_atom_of_its_element": {"Ta 5d": 1.18, "Nb 4d": 1.02, "V 3d": 1.06}}, "ground_state": {"method": "r²SCAN", "program": "our DFT code", "energy_above_hull_meV_per_atom": 48, "magnetic_order": "antiferromagnetic"}, "notes_on_the_results": {"notes": ["Within 1.5 eV of the Fermi level the density of states, per eV and atom and averaged over about 0.1 eV, is highest (1.79) at the lower end of that range. Within 1.5 eV of the Fermi level it is lowest (0.44) at +1.00 eV.", "The remaining notes are on the crystal's structure and ground state.", "In its magnetic order, a distortion shifts atoms by up to 0.01 Å, which is averaged out in the structure that is given."]}, "run_times": {"this_property": ["Our DFT code, r²SCAN single point with density of states (32 atoms, 144 k-points, 504-point k-mesh for the density of states, spin-polarised): 9.7 min on 16 vCPUs (AMD EPYC)."]}}